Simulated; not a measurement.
{"formula": "Ni5Pd", "space_group": "Pmmn", "property": "magnetic ground state among collinear orders", "method": {"name": "r²SCAN", "program": "dft", "known_error": "On metals of V to Ni other than oxides and halides in our tests, it told rightly whether a magnet has a net moment or is an antiferromagnet in 82 of 96, made strong magnets' net moments 14% too large on average, and gave moments to 13 of 22 that have no magnetic order. Its competing phases and elements may have used any of our builds. Put on one zero, their energies agreed within 0.13 meV per atom in nine of ten, but about one magnetic run in fifty ended in another state."}, "notes": ["The moments are spins alone, and a site's is that within a sphere whose radius is about 0.4 of its atom's shortest bond.", "A label such as Ni1 counts that element's sites, in the structure's order.", "Moments that are too large can reverse the polarisation's sign, as they do in iron.", "In our tests r²SCAN made most magnetic metals' net moments too large, a few by over half. A weak moment can be several times too large, and even a large one may not be real."], "caution": "Some of these results are doubtful; see the notes after them.", "structure": {"origin_choice": 2, "cell": {"a": 3.545, "b": 7.578, "c": 5.07}, "sites": [["Ni", "2a", 0.25, 0.25, 0.1237], ["Ni", "4e", 0.25, 0.5776, 0.118], ["Ni", "4e", 0.25, 0.5839, 0.6352], ["Pd", "2a", 0.25, 0.25, 0.6252]], "relaxed_in": "r²SCAN", "starting_structure": "a calculated one from the Alexandria database"}, "values": {"magnetic_order": "ferromagnetic", "kind_of_order_is_decided_in_this_method": true, "net_moment_μB_per_formula_unit": 4.22, "magnetisation_T": 0.72, "site_moments_μB": {"Ni1": 0.88, "Ni2": 0.86, "Ni3": 0.87, "Pd": 0.27}, "spin_polarisation_at_fermi_level_percent": -79, "list_of_orders": [{"order": "parallel spins", "energy_meV_per_magnetic_atom": 0}, {"order": "spins opposed in none of the Ni2–Ni2 pairs at 2.44 Å and all of the Ni3–Ni3 pairs at 2.58 Å", "energy_meV_per_magnetic_atom": 47}, {"order": "spins opposed in all of the Ni2–Ni2 pairs at 2.44 Å and none of the Ni3–Ni3 pairs at 2.58 Å", "energy_meV_per_magnetic_atom": 75}]}, "ground_state": {"method": "r²SCAN", "program": "dft", "energy_above_hull_meV_per_atom": 36}, "notes_on_the_results": {"notes": ["By their coarse meshes of k-points, the list's energies can be several meV off.", "The polarisation is averaged over about 0.1 eV, and is negative since it favours the minority spin.", "This is the lowest state found from 33 collinear starts. The list's distances and energies, per Ni, are from rougher runs with fewer k-points, on the structure relaxed from parallel spins. With the two compared states relaxed and with the full k-points, the best other state lies 45 meV per Ni higher. The list leaves out further states, from +89 up."]}}